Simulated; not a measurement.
{"material": "amorphous SiO₂/largely crystalline HfO₂ with an oxide layer of 75% Al and 25% Po", "family": "dipole layers between amorphous silica and largely crystalline hafnia", "design": {"dopant": "Po", "codopant": "Al", "share": 75}, "added_cations_1e14_per_cm2": {"Al": 5.44, "Po": 1.81}, "method": "Learned potentials made this structure. NEP89 quenched the two films, and PET-MAD relaxed them, and then, with every mass set to 25 u, melted the middle of the stack at 5000 K, held it at 3200 K for 4.5 ps, cooled it to 1400 K in 9 ps and then to 100 K, and relaxed it. r²SCAN at 500 eV (PAW, Γ point, dipole correction) then relaxed it for up to 12 steps, towards 0.12 eV/Å. Atoms tagged 0 stayed where the potentials put them, and those tagged 2 moved as one body. The undoped stacks' and crystalline oxides' values were calculated beforehand in the DFT code, with the same PAW files. A threshold shift is the vacuum step of a blank, which is the same stack with a layer of HfO₂, less this stack's.", "check_against_measurements": "This method missed its check: for six elements, differences between mean shifts were 0.32 V off, where 0.25 was allowed and predicting no change gives 0.44. That supports a large change's direction, and not its size. The other quantities are unchecked. Measured with Al alone, in other stacks: +40 mV for each 10¹⁴/cm² (Suarez-Segovia et al., IEEE Electron Device Letters), and +0.12 V for 0.56 nm of its oxide (Zheng et al., IEEE Transactions on Electron Devices, 2022). No measured shift was compared for Po.", "limits": "There is no silicon channel, gate metal or fixed charge, and the layer was put at the interface by hand. The potentials have no explicit long-range electrostatics. PET-MAD's energies favour large dipoles more than r²SCAN's do, so it probably exaggerates differences between layers. The slab's free faces can set its gap. The melt's height is fixed by an assumed volume for each oxide, which the added thickness mostly repeats.", "note": "This is one small glass. Its step scatters from glass to glass by 0.6 to 1.2 V, depending on the layer, so only the mean of many is a prediction. A state's shares are as the DFT code divides it among the atoms, and another division would give other shares.", "zero_of_the_shifts": "The blank only adds HfO₂ to HfO₂, which should shift nothing, yet its vacuum step lies 0.26 ± 0.05 V from that of the stack with no layer, for an unknown cause. So the zero of these shifts is unsure by about that much, and those from the blank were mostly more negative than the measured ones.", "threshold_shift_of_all_cells_V": {"mean": -0.368, "standard_error": 0.079, "cells": 126, "mean_from_the_stack_with_no_layer": -0.106}, "r2SCAN": {"vacuum_step_hafnia_less_silica_eV": 0.054, "slab_gap_eV": 2.498, "highest_filled_state_shares": {"O": 0.95, "Si": 0.0, "Hf": 0.05, "Al": 0.0, "Po": 0.0}, "lowest_empty_state_shares": {"O": 0.48, "Si": 0.02, "Hf": 0.01, "Al": 0.01, "Po": 0.47}, "threshold_shift_V": -1.45, "largest_force_left_eV_per_angstrom": 0.112, "dopants": {"Al": {"effective_coordination_number": 3.97, "oxygen_bond_angstrom": 1.792, "share_of_its_oxygens_on_Si": 0.32, "share_of_its_oxygens_on_Hf": 0.58}, "Po": {"effective_coordination_number": 3.27, "oxygen_bond_angstrom": 2.061, "share_of_its_oxygens_on_Si": 0.14, "share_of_its_oxygens_on_Hf": 0.71}}, "Si_O_Si_bridges": 44, "oxygens_on_one_Si": 8, "O_O_bonds": 0}, "structure_from_the_learned_potentials": {"cell_angstrom": [10.5, 10.5, 29.0], "elements": "O O Si O Si O O O O O Si Si O O O O O O O Si O O Si O O O O O Si O O O O Si O Si O Si O O Si O O O Si O O O Si O Si Si Si Si Si O O O O O O O O O Si Si Si Si O Si O Si O O O Hf O O O O O O O Hf Hf O O O O O Hf Hf O O O O O O Hf Hf O O Hf O Hf O O Hf Hf O Hf Hf O O Hf O Hf O O Hf O O O O O O Hf O Hf O O Hf O O O Hf O Hf Hf O O Hf Hf O O Al O O O Al Al Al O O Po O Al O Po O O Al O O O", "tags": "111011001000011111000100110010101011101010011011010000000011000001111111212212121112222111212211112111111221122112221222212122221122111211222112111111111111111111111", "positions_angstrom": [[2.369, 3.509, 11.899], [10.228, 4.63, 9.674], [2.426, 0.182, 9.594], [2.556, 7.418, 8.856], [3.173, 2.927, 13.191], [8.323, 10.003, 15.333], [2.048, 0.667, 8.029], [3.734, 3.728, 6.096], [1.321, 9.571, 9.977], [0.396, 8.59, 7.812], [4.088, 7.032, 8.506], [5.14, 9.681, 6.977], [4.251, 5.845, 7.419], [9.51, 1.68, 14.02], [0.39, 10.483, 12.42], [7.799, 3.997, 12.736], [0.166, 7.286, 10.004], [0.811, 5.582, 11.846], [7.866, 5.01, 7.707], [4.957, 4.532, 6.78], [5.914, 10.472, 8.179], [8.156, 0.046, 9.527], [1.022, 4.642, 8.67], [4.654, 8.32, 7.716], [6.621, 1.767, 11.0], [6.252, 8.945, 10.278], [7.579, 8.41, 8.008], [7.849, 2.363, 8.446], [1.909, 0.426, 12.412], [9.134, 9.117, 5.935], [2.204, 1.653, 13.512], [1.551, 3.405, 7.758], [7.166, 4.291, 10.098], [1.189, 8.236, 9.16], [5.03, 0.082, 12.018], [10.19, 5.932, 10.687], [4.507, 8.087, 11.835], [7.139, 3.821, 8.526], [3.519, 5.779, 11.893], [9.204, 5.132, 5.564], [2.262, 4.981, 11.328], [6.347, 9.361, 5.902], [3.873, 10.435, 6.304], [2.243, 4.961, 9.701], [4.862, 9.406, 10.973], [7.524, 7.031, 5.82], [6.163, 5.91, 11.971], [2.326, 1.091, 10.931], [2.306, 0.413, 6.446], [3.843, 9.887, 9.789], [7.704, 5.474, 6.158], [7.001, 9.549, 9.002], [0.225, 5.644, 5.951], [2.143, 3.384, 6.216], [7.676, 8.526, 6.382], [5.615, 3.677, 7.997], [6.231, 4.824, 5.752], [2.024, 1.841, 5.712], [4.922, 6.535, 9.775], [9.138, 1.805, 11.108], [0.423, 7.21, 5.495], [0.58, 5.734, 7.545], [1.295, 9.807, 5.78], [1.266, 4.502, 5.387], [0.193, 8.676, 6.22], [4.813, 6.579, 11.387], [7.43, 5.035, 11.5], [7.949, 1.586, 10.005], [8.743, 6.003, 11.37], [5.796, 1.432, 12.385], [4.719, 2.586, 12.761], [7.226, 9.997, 14.082], [9.226, 6.941, 21.778], [3.062, 3.986, 14.361], [7.476, 9.694, 23.552], [5.729, 8.405, 23.172], [2.134, 10.049, 17.908], [2.231, 4.421, 21.589], [0.325, 5.302, 17.716], [3.98, 2.011, 23.611], [9.482, 4.758, 14.976], [8.43, 5.059, 17.453], [0.366, 0.572, 19.872], [9.233, 3.162, 23.177], [0.478, 0.577, 22.078], [5.734, 4.413, 21.592], [0.482, 2.011, 23.606], [3.782, 0.294, 19.904], [0.547, 8.466, 19.787], [9.043, 0.074, 17.693], [9.227, 8.406, 23.171], [9.402, 9.382, 19.442], [3.974, 9.695, 23.546], [7.478, 7.253, 23.599], [2.365, 7.524, 18.117], [1.306, 10.151, 15.511], [4.094, 5.585, 19.698], [4.504, 8.37, 19.564], [7.478, 5.822, 22.072], [10.108, 0.596, 15.801], [5.812, 2.224, 18.856], [4.953, 5.991, 15.281], [5.662, 10.135, 19.42], [3.455, 8.627, 15.633], [2.513, 9.015, 19.613], [3.975, 7.255, 23.598], [3.978, 4.45, 23.544], [2.051, 5.675, 18.716], [1.552, 1.416, 18.529], [0.474, 9.696, 23.543], [3.977, 5.824, 22.072], [7.764, 1.734, 18.31], [7.523, 5.894, 19.93], [7.482, 2.009, 23.613], [3.979, 0.577, 22.084], [0.48, 4.452, 23.54], [9.824, 6.45, 16.44], [5.732, 9.664, 21.594], [2.229, 6.944, 21.774], [5.733, 3.159, 23.179], [2.231, 1.691, 21.79], [7.16, 8.583, 19.105], [5.728, 6.937, 21.782], [9.022, 2.966, 19.117], [2.226, 9.667, 21.588], [9.23, 4.416, 21.589], [2.231, 3.163, 23.174], [5.731, 1.688, 21.797], [4.535, 3.722, 18.538], [2.716, 2.959, 18.93], [9.229, 1.692, 21.793], [7.48, 0.574, 22.085], [0.49, 5.602, 20.054], [6.186, 8.908, 14.754], [3.113, 4.916, 17.231], [2.227, 8.407, 23.168], [5.748, 7.75, 17.2], [5.84, 6.841, 19.12], [0.477, 5.826, 22.067], [7.483, 4.45, 23.547], [9.222, 9.667, 21.592], [9.239, 4.877, 19.333], [7.487, 8.799, 16.92], [0.479, 7.256, 23.594], [7.256, 2.271, 16.436], [1.953, 8.61, 16.624], [8.111, 9.86, 12.738], [6.199, 0.053, 17.432], [6.559, 1.016, 13.805], [9.321, 0.59, 12.402], [4.989, 7.77, 15.582], [5.571, 1.546, 16.272], [7.537, 0.436, 19.946], [2.808, 9.805, 13.106], [6.962, 4.954, 16.064], [7.827, 6.911, 15.769], [3.879, 4.604, 15.718], [0.434, 1.893, 16.998], [9.761, 3.683, 13.353], [4.848, 3.253, 16.471], [9.192, 7.98, 17.729], [3.072, 10.223, 14.801], [0.772, 7.556, 15.892], [4.226, 0.818, 15.473], [5.882, 5.201, 17.852]]}, "structure_after_r2SCAN": {"cell_angstrom": [10.5, 10.5, 29.0], "elements": "O O Si O Si O O O O O Si Si O O O O O O O Si O O Si O O O O O Si O O O O Si O Si O Si O O Si O O O Si O O O Si O Si Si Si Si Si O O O O O O O O O Si Si Si Si O Si O Si O O O Hf O O O O O O O Hf Hf O O O O O Hf Hf O O O O O O Hf Hf O O Hf O Hf O O Hf Hf O Hf Hf O O Hf O Hf O O Hf O O O O O O Hf O Hf O O Hf O O O Hf O Hf Hf O O Hf Hf O O Al O O O Al Al Al O O Po O Al O Po O O Al O O O", "tags": "111011001000011111000100110010101011101010011011010000000011000001111111212212121112222111212211112111111221122112221222212122221122111211222112111111111111111111111", "positions_angstrom": [[2.285, 3.558, 11.802], [10.232, 4.642, 9.678], [2.438, 0.193, 9.578], [2.556, 7.418, 8.856], [3.139, 3.011, 13.088], [8.414, 10.241, 15.092], [2.048, 0.667, 8.029], [3.734, 3.728, 6.096], [1.361, 9.564, 9.981], [0.396, 8.59, 7.812], [4.088, 7.032, 8.506], [5.14, 9.681, 6.977], [4.251, 5.845, 7.419], [9.596, 1.875, 13.87], [0.392, 10.55, 12.338], [7.832, 4.029, 12.659], [0.12, 7.325, 9.961], [0.81, 5.678, 11.803], [7.866, 5.01, 7.707], [4.957, 4.532, 6.78], [5.914, 10.472, 8.179], [8.158, 0.049, 9.51], [1.022, 4.642, 8.67], [4.654, 8.32, 7.716], [6.624, 1.856, 10.902], [6.249, 8.945, 10.27], [7.579, 8.41, 8.008], [7.849, 2.363, 8.446], [1.899, 0.517, 12.318], [9.134, 9.117, 5.935], [2.168, 1.745, 13.429], [1.551, 3.405, 7.758], [7.141, 4.353, 10.066], [1.189, 8.236, 9.16], [5.146, 0.134, 12.006], [10.173, 5.979, 10.65], [4.534, 8.128, 11.864], [7.139, 3.821, 8.526], [3.506, 5.828, 11.86], [9.204, 5.132, 5.564], [2.248, 5.051, 11.288], [6.347, 9.361, 5.902], [3.873, 10.435, 6.304], [2.246, 5.016, 9.663], [4.882, 9.447, 10.996], [7.524, 7.031, 5.82], [6.159, 5.937, 11.971], [2.292, 1.184, 10.836], [2.306, 0.413, 6.446], [3.862, 9.93, 9.813], [7.704, 5.474, 6.158], [7.001, 9.549, 9.002], [0.225, 5.644, 5.951], [2.143, 3.384, 6.216], [7.676, 8.526, 6.382], [5.615, 3.677, 7.997], [6.231, 4.824, 5.752], [2.024, 1.841, 5.712], [4.924, 6.569, 9.782], [9.177, 1.912, 10.989], [0.423, 7.21, 5.495], [0.58, 5.734, 7.545], [1.295, 9.807, 5.78], [1.266, 4.502, 5.387], [0.193, 8.676, 6.22], [4.817, 6.623, 11.396], [7.421, 5.077, 11.466], [7.965, 1.597, 9.96], [8.727, 6.054, 11.325], [5.8, 1.561, 12.288], [4.663, 2.681, 12.579], [7.27, 10.237, 13.907], [9.238, 7.412, 21.412], [3.013, 4.152, 14.172], [7.489, 10.165, 23.186], [5.741, 8.876, 22.806], [2.138, 10.238, 17.638], [2.243, 4.893, 21.222], [0.371, 5.488, 17.406], [3.992, 2.482, 23.244], [9.534, 4.988, 14.728], [8.458, 5.377, 17.15], [0.442, 0.991, 19.532], [9.245, 3.634, 22.81], [0.49, 1.049, 21.712], [5.746, 4.884, 21.225], [0.494, 2.483, 23.239], [3.709, 0.747, 19.444], [0.52, 8.84, 19.55], [9.122, 0.449, 17.418], [9.239, 8.877, 22.804], [9.414, 9.751, 19.141], [3.986, 10.167, 23.18], [7.49, 7.725, 23.232], [2.326, 7.707, 17.928], [1.344, 10.275, 15.288], [4.154, 5.972, 19.38], [4.546, 8.782, 19.208], [7.49, 6.294, 21.706], [10.255, 0.831, 15.663], [5.783, 2.494, 18.44], [4.984, 6.277, 14.907], [5.655, 10.541, 19.036], [3.526, 8.88, 15.458], [2.495, 9.247, 19.33], [3.988, 7.727, 23.232], [3.99, 4.922, 23.178], [2.068, 5.785, 18.484], [1.834, 1.69, 18.354], [0.486, 10.168, 23.176], [3.989, 6.296, 21.706], [7.808, 2.08, 17.974], [7.55, 6.314, 19.579], [7.494, 2.48, 23.247], [3.991, 1.049, 21.718], [0.492, 4.923, 23.173], [9.915, 6.702, 16.149], [5.744, 10.135, 21.227], [2.241, 7.415, 21.408], [5.745, 3.631, 22.812], [2.243, 2.163, 21.424], [7.206, 8.972, 18.758], [5.74, 7.409, 21.416], [8.981, 3.329, 18.83], [2.238, 10.139, 21.222], [9.243, 4.888, 21.222], [2.243, 3.634, 22.808], [5.744, 2.16, 21.431], [4.602, 4.091, 18.176], [2.719, 3.502, 18.665], [9.241, 2.163, 21.426], [7.492, 1.046, 21.719], [0.459, 6.061, 19.699], [6.226, 9.152, 14.518], [3.208, 5.287, 16.904], [2.239, 8.879, 22.801], [5.807, 7.999, 16.893], [5.841, 7.194, 18.816], [0.49, 6.298, 21.7], [7.495, 4.921, 23.18], [9.234, 10.138, 21.226], [9.239, 5.238, 19.022], [7.547, 9.04, 16.628], [0.491, 7.727, 23.228], [7.308, 2.658, 16.114], [2.0, 8.753, 16.403], [8.077, 10.107, 12.525], [6.278, 0.37, 17.05], [6.592, 1.273, 13.716], [9.369, 0.75, 12.312], [5.029, 8.015, 15.297], [5.632, 1.86, 15.959], [7.526, 0.831, 19.594], [2.878, 9.942, 12.952], [7.024, 5.26, 15.779], [7.919, 7.192, 15.445], [3.921, 4.92, 15.396], [0.734, 2.096, 16.755], [9.813, 3.829, 13.203], [4.918, 3.586, 16.121], [9.307, 8.302, 17.391], [3.103, 10.45, 14.649], [0.939, 7.659, 15.552], [4.227, 1.126, 15.234], [5.947, 5.52, 17.547]]}, "run_times": ["melt and quench of 2 cells with the learned potential PET-MAD, 64 runs (165 atoms): 3,810 to 7,407 s each on 4 vCPUs (AMD EPYC).", "r²SCAN relaxation, 127 runs (165 atoms): 298 to 1,766 s each on 16 vCPUs (AMD EPYC, Intel Xeon).", "HSE06 single point, 4 runs (165 atoms): 636 to 881 s each on 16 vCPUs (AMD EPYC, Intel Xeon)."]}